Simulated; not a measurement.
{"series": "dissociative adsorption, as the site changes (reaction: Al(CH₃)₃(g) → Al(CH₃)₂* + CH₃*; crystal: GaAs; face: (001)-β2(2×4); cover of the other sites: none)", "what_changes": "the site", "about": "These values are gathered from the members' own records, and the series may have further members that aren't given here. A pair of members is compared in the methods that have both. The methods disagree on it if two put it in opposite orders, each by more than any stated margin, and it's otherwise too close to tell if one is within that margin. Signs are counted likewise. A percentage is null where the mean size is within the margin. Agreement between methods doesn't show that they're right.", "quantities": [{"quantity": "the adsorption energy, in eV", "methods_and_checks": ["Plane-wave PAW DFT on slabs in the DFT code, with no zero-point terms. A learned potential proposed the structures, r²SCAN+rVV10 converged them, and any other method is a single point on those. This sort of step missed our check against measurements. Against 3 measured activation energies of hydrides' and HCl's sticking on Si(001) and Ge(001), with zero-point terms added and the lowest of our mechanisms for each, r²SCAN+rVV10 was off by 0.33 eV on average (98% of their mean size), and too low in each. On the same structures the error was 0.26 eV (77%) in HSE06-D3(BJ), 0.21 eV (62%) in rev-vdW-DF2, 0.19 eV (57%) in RPBE. An apparent activation energy of sticking is only a rough measure of the saddle's energy from the gas. RPBE has no dispersion term, so can put a state that dispersion binds, as it does a large adsorbed molecule, far too high. The methods' agreement is therefore also counted without it."], "members": [{"member": "at a threefold atom at the trench's edge and the dimer atom that it bears (bare Ga and bare As)", "note": "In its lowest product a fragment is also bonded to a further atom of the surface, and other members may have missed such a form.", "r²SCAN+rVV10": -1.19, "HSE06-D3(BJ)": -1.35, "rev-vdW-DF2": -0.87, "RPBE": -0.07, "ωB97M-V": -1.21}, {"member": "at the two atoms of one dimer (bare As and bare As)", "note": "Its own record lists a doubt.", "r²SCAN+rVV10": -1.19, "HSE06-D3(BJ)": -1.35, "rev-vdW-DF2": -0.87, "RPBE": -0.07}], "agreement": {"margin": 0.03, "all methods but RPBE": {"on_each_member's_sign": {"agree": 2, "disagree": 0}, "on_each_pair's_order": {"agree": 0, "disagree": 0, "too_close_to_tell": 1}}, "all methods": {"on_each_member's_sign": {"agree": 2, "disagree": 0}, "on_each_pair's_order": {"agree": 0, "disagree": 0, "too_close_to_tell": 1}}, "HSE06-D3(BJ) against r²SCAN+rVV10": {"on_each_member's_sign": {"agree": 2, "disagree": 0}, "on_each_pair's_order": {"agree": 0, "disagree": 0, "too_close_to_tell": 1}, "mean_difference": -0.16, "mean_absolute_difference_as_percent_of_the_mean_size": 13.4, "mean_absolute_difference_in_changes_between_members_as_percent_of_their_mean_size": null}, "rev-vdW-DF2 against r²SCAN+rVV10": {"on_each_member's_sign": {"agree": 2, "disagree": 0}, "on_each_pair's_order": {"agree": 0, "disagree": 0, "too_close_to_tell": 1}, "mean_difference": 0.32, "mean_absolute_difference_as_percent_of_the_mean_size": 26.9, "mean_absolute_difference_in_changes_between_members_as_percent_of_their_mean_size": null}, "RPBE against r²SCAN+rVV10": {"on_each_member's_sign": {"agree": 2, "disagree": 0}, "on_each_pair's_order": {"agree": 0, "disagree": 0, "too_close_to_tell": 1}, "mean_difference": 1.12, "mean_absolute_difference_as_percent_of_the_mean_size": 94.1, "mean_absolute_difference_in_changes_between_members_as_percent_of_their_mean_size": null}}}, {"quantity": "the reaction energy, in eV", "methods_and_checks": ["Plane-wave PAW DFT on slabs in the DFT code, with no zero-point terms. A learned potential proposed the structures, r²SCAN+rVV10 converged them, and any other method is a single point on those. This sort of step missed our check against measurements. Against 3 measured activation energies of hydrides' and HCl's sticking on Si(001) and Ge(001), with zero-point terms added and the lowest of our mechanisms for each, r²SCAN+rVV10 was off by 0.33 eV on average (98% of their mean size), and too low in each. On the same structures the error was 0.26 eV (77%) in HSE06-D3(BJ), 0.21 eV (62%) in rev-vdW-DF2, 0.19 eV (57%) in RPBE. An apparent activation energy of sticking is only a rough measure of the saddle's energy from the gas. RPBE has no dispersion term, so can put a state that dispersion binds, as it does a large adsorbed molecule, far too high. The methods' agreement is therefore also counted without it."], "members": [{"member": "at a threefold atom at the trench's edge and the dimer atom that it bears (bare Ga and bare As)", "note": "In its lowest product a fragment is also bonded to a further atom of the surface, and other members may have missed such a form.", "r²SCAN+rVV10": -1.54, "HSE06-D3(BJ)": -1.77, "rev-vdW-DF2": -1.22, "RPBE": -0.41, "ωB97M-V": -1.57}, {"member": "at the two atoms of one dimer (bare As and bare As)", "note": "Its own record lists a doubt.", "r²SCAN+rVV10": -1.31, "HSE06-D3(BJ)": -1.55, "rev-vdW-DF2": -1.03, "RPBE": -0.26}], "agreement": {"margin": 0.03, "all methods but RPBE": {"on_each_member's_sign": {"agree": 2, "disagree": 0}, "on_each_pair's_order": {"agree": 1, "disagree": 0}}, "all methods": {"on_each_member's_sign": {"agree": 2, "disagree": 0}, "on_each_pair's_order": {"agree": 1, "disagree": 0}}, "HSE06-D3(BJ) against r²SCAN+rVV10": {"on_each_member's_sign": {"agree": 2, "disagree": 0}, "on_each_pair's_order": {"agree": 1, "disagree": 0}, "mean_difference": -0.235, "mean_absolute_difference_as_percent_of_the_mean_size": 16.5, "mean_absolute_difference_in_changes_between_members_as_percent_of_their_mean_size": 4.3}, "rev-vdW-DF2 against r²SCAN+rVV10": {"on_each_member's_sign": {"agree": 2, "disagree": 0}, "on_each_pair's_order": {"agree": 1, "disagree": 0}, "mean_difference": 0.3, "mean_absolute_difference_as_percent_of_the_mean_size": 21.1, "mean_absolute_difference_in_changes_between_members_as_percent_of_their_mean_size": 17.4}, "RPBE against r²SCAN+rVV10": {"on_each_member's_sign": {"agree": 2, "disagree": 0}, "on_each_pair's_order": {"agree": 1, "disagree": 0}, "mean_difference": 1.09, "mean_absolute_difference_as_percent_of_the_mean_size": 76.5, "mean_absolute_difference_in_changes_between_members_as_percent_of_their_mean_size": 34.8}}}]}